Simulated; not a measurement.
{"material": "amorphous As₃₈Se₃₇Te₂₅", "family": "infrared chalcogenide glasses", "design": {"base": "Se", "second": "Te", "second_percent": 25, "third": "As", "third_percent": 38, "fourth": null, "fourth_percent": 0}, "nominal_atomic_percent": {"As": 38.0, "Se": 37.0, "Te": 25.0}, "method": "One cell of this glass, which learned potentials quenched from the melt and DFT then relaxed. One cell's values scatter about the glass's. The melts were cooled under a load, which was chosen to bring six trial glasses near their measured densities. So fast a quench leaves more disorder than a real glass has, and the composition may really crystallise or unmix. VASP then calculated the cells in r²SCAN+rVV10 at one k-point, without spin. A cell counts as relaxed if no force is over 0.15 eV/Å. A learned potential proposes how the ions follow a strain or a field, and directions in which it slides are pinned. That can leave one cell's modulus a fifth too high. The moduli are Voigt's averages, an upper bound. Neighbours are counted within 0.4 Å of the sum of their covalent radii but not across four-membered rings, and their means are over the atoms. The mean bond length averages each kind of bond's median. The formation energy is from the elements' crystals and molecules, whose runs had their own cutoff and k-meshes, with no correction. The electrons' responses are plain r²SCAN's. The spectrum is of independent electrons on a finer mesh, with the empty bands raised by HSE06's shift. Tauc's line is fitted where α is 100,000 to 400,000 per cm. The index is at 1550 nm, from that spectrum alone. The index leaves out the defects' absorption, below the Tauc gap or under 0.25 eV in r²SCAN. A nearly gapless cell's index can be a fifth from the others'.", "check_against_measurements": {"summary": "Against measurements on chalcogenide films and glasses, this method's mean error, and its root-mean-square error in a change, were: density 3% low and 4% (32 cases, and 1 with no value); Young's modulus 14% low and 20% (32 cases); index 7% high and 11% (18 cases); dielectric constant κ 4% high and 24% (8 cases, and 2 with no value); Tauc gap 22% low and 29% (27 cases). Over amorphous materials of all sorts, they were 1% high and 2% for 50 bond lengths, and 1% high and 13% for 53 coordination numbers. Between like materials the Tauc gap did no better than predicting no change. There were too few cases to judge dielectric constant κ. No formation energy or thermal conductivity was compared.", "properties": {"density": {"bar": "met", "least_change_taken_as_resolved": "10%"}, "Young's modulus": {"bar": "missed, with an error in a change of 20%, against a bar of 13% and 44% for predicting no change", "least_change_taken_as_resolved": "22%"}, "refractive index": {"bar": "missed, with an error in a change of 11%, against a bar of 3.5% and 22% for predicting no change", "least_change_taken_as_resolved": "13%"}, "mean bond length": {"bar": "missed, with an error in a change of 2.7% among films, against a bar of 2% and 22% for predicting no change", "least_change_taken_as_resolved": "4%"}, "mean coordination number": {"bar": "missed, with an error in a change of 13% (15% among films), against a bar of 10% and 69% for predicting no change", "least_change_taken_as_resolved": "17%"}}, "failed": {"Tauc gap, between like materials": "an error in a change of 29%, against a bar of 9% and 24% for predicting no change"}}, "atoms_in_the_cell": {"As": 38, "Se": 37, "Te": 25}, "density_g_per_cm3": 4.894, "youngs_modulus_gpa": 17.701, "mean_coordination": 2.38, "mean_bond_length_angstrom": 2.519, "formation_energy_ev_per_atom": 0.026, "refractive_index": 3.413, "tauc_gap_ev": 1.102, "bulk_modulus_gpa": 14.532, "shear_modulus_gpa": 6.824, "hse06_gap_between_levels_at_gamma_ev": 0.287, "failures": ["It gave no response to a field. Its gap in r²SCAN is under 0.25 eV, which is too narrow for a finite field."], "structure_from_the_learned_potential": {"cubic_cell_side_angstrom": 14.554, "positions_angstrom": {"As": [[0.361, 7.28, 10.757], [12.102, 5.019, 2.171], [2.192, 2.991, 6.754], [2.948, 1.801, 10.159], [9.167, 2.413, 9.584], [13.321, 3.109, 3.288], [2.422, 10.798, 3.811], [4.968, 10.535, 1.254], [6.915, 2.455, 4.935], [11.426, 13.143, 0.693], [4.814, 3.654, 4.337], [8.486, 7.885, 11.268], [14.435, 2.009, 1.335], [1.616, 11.196, 14.316], [7.373, 5.098, 9.272], [14.371, 5.065, 11.741], [13.35, 11.105, 8.758], [11.161, 7.638, 4.355], [2.401, 7.738, 7.813], [0.772, 4.818, 5.775], [8.494, 12.444, 8.667], [8.965, 10.91, 5.573], [8.359, 10.822, 1.128], [6.488, 1.553, 12.437], [4.365, 4.199, 6.721], [2.196, 4.535, 12.253], [3.626, 6.057, 9.246], [10.811, 0.851, 14.377], [3.514, 12.092, 10.906], [6.32, 1.613, 1.562], [9.246, 7.485, 7.478], [6.737, 12.423, 11.89], [2.573, 11.401, 7.378], [10.223, 2.484, 5.843], [12.054, 13.178, 8.124], [12.294, 12.305, 11.888], [9.539, 7.268, 0.484], [3.966, 13.894, 14.24]], "Se": [[0.991, 4.072, 3.491], [4.911, 3.095, 10.358], [11.451, 2.621, 10.333], [4.898, 10.93, 12.488], [13.515, 6.051, 13.746], [2.766, 7.417, 11.081], [4.147, 12.736, 1.807], [6.74, 10.506, 2.922], [6.353, 7.383, 12.375], [10.813, 0.844, 4.282], [11.545, 7.278, 6.752], [1.79, 2.142, 12.263], [5.404, 13.826, 10.496], [10.058, 9.251, 1.788], [12.114, 10.252, 10.622], [4.118, 10.652, 9.044], [10.297, 12.226, 13.293], [7.675, 10.874, 10.291], [12.505, 2.993, 6.628], [9.966, 10.713, 7.784], [7.281, 0.173, 14.433], [9.296, 5.718, 10.659], [7.182, 3.813, 13.184], [11.117, 13.663, 10.277], [2.373, 4.949, 0.057], [9.955, 8.514, 13.006], [5.771, 5.767, 3.762], [3.907, 10.294, 5.625], [0.253, 6.822, 8.385], [13.239, 6.827, 3.376], [14.438, 14.367, 2.319], [1.485, 3.423, 9.019], [3.364, 9.091, 2.343], [9.391, 0.963, 7.646], [12.97, 1.793, 13.994], [8.28, 5.291, 7.047], [8.501, 0.788, 11.292]], "Te": [[5.915, 7.415, 9.278], [9.919, 5.435, 3.608], [7.996, 8.41, 5.377], [9.397, 12.894, 2.351], [11.832, 4.442, 8.59], [2.414, 14.289, 4.701], [0.547, 12.652, 9.994], [1.042, 7.141, 0.214], [6.818, 7.425, 0.432], [13.318, 11.096, 2.969], [3.501, 13.89, 7.171], [6.004, 2.241, 7.445], [3.796, 1.688, 0.84], [1.275, 10.289, 11.914], [9.648, 3.938, 13.83], [6.295, 0.173, 3.798], [6.438, 4.744, 1.417], [6.876, 12.193, 6.54], [9.931, 2.464, 1.746], [1.361, 13.738, 13.695], [2.554, 6.732, 5.403], [14.151, 0.069, 4.969], [13.791, 10.203, 0.367], [14.19, 0.175, 8.207], [0.271, 9.475, 4.58]]}}, "structure_relaxed_by_dft": {"cubic_cell_side_angstrom": 14.486, "positions_angstrom": {"As": [[0.353, 7.269, 10.881], [11.92, 5.025, 2.039], [2.241, 2.884, 6.724], [2.956, 1.567, 10.178], [9.142, 2.534, 9.584], [13.087, 3.157, 3.266], [2.371, 10.624, 3.808], [5.012, 10.456, 1.272], [6.968, 2.398, 4.914], [11.55, 13.155, 0.499], [4.821, 3.601, 4.363], [8.199, 7.858, 11.316], [14.366, 2.142, 1.37], [1.545, 11.041, 14.322], [7.213, 5.168, 9.2], [14.227, 5.012, 11.766], [13.358, 11.057, 8.607], [11.002, 7.608, 4.289], [2.301, 7.812, 7.846], [0.721, 4.751, 5.914], [8.451, 12.45, 8.607], [8.82, 10.957, 5.444], [8.459, 10.854, 1.066], [6.177, 1.567, 12.064], [4.407, 4.112, 6.763], [2.152, 4.454, 12.147], [3.599, 6.151, 9.187], [10.884, 0.933, 14.128], [3.601, 12.143, 10.789], [6.355, 1.447, 1.506], [9.238, 7.536, 7.456], [6.879, 12.453, 11.787], [2.6, 11.394, 7.304], [10.232, 2.377, 5.851], [12.03, 13.137, 7.939], [12.243, 12.202, 11.676], [9.614, 7.228, 0.457], [3.968, 13.818, 14.222]], "Se": [[0.829, 4.077, 3.592], [4.94, 2.967, 10.318], [11.406, 2.673, 10.416], [4.957, 11.062, 12.439], [13.509, 5.972, 13.839], [2.787, 7.314, 11.173], [4.014, 12.593, 1.815], [6.838, 10.649, 2.875], [6.2, 7.371, 12.655], [10.772, 0.536, 4.537], [11.503, 7.242, 6.696], [1.821, 2.013, 12.253], [5.632, 13.692, 10.165], [10.112, 9.216, 1.771], [12.084, 10.148, 10.414], [4.079, 10.57, 9.018], [10.295, 12.162, 13.139], [7.903, 10.829, 10.316], [12.506, 2.885, 6.702], [9.984, 10.832, 7.582], [6.912, 14.318, 14.361], [9.082, 5.723, 10.664], [6.835, 3.772, 13.138], [11.059, 13.586, 10.077], [2.446, 4.923, 14.485], [9.764, 8.588, 12.957], [5.828, 5.716, 3.881], [3.92, 10.221, 5.601], [0.211, 6.778, 8.508], [13.037, 6.887, 3.145], [14.223, 14.363, 2.214], [1.589, 3.223, 9.034], [3.56, 8.932, 2.422], [9.372, 0.985, 7.702], [12.991, 2.013, 13.862], [8.249, 5.334, 7.038], [8.404, 0.969, 11.275]], "Te": [[5.858, 7.519, 9.202], [9.761, 5.396, 3.53], [7.972, 8.411, 5.319], [9.604, 12.876, 2.266], [11.868, 4.424, 8.617], [2.293, 14.111, 4.552], [0.566, 12.641, 9.9], [1.155, 7.141, 0.176], [6.856, 7.377, 0.647], [13.372, 11.132, 2.907], [3.478, 13.899, 7.005], [6.089, 2.141, 7.397], [3.712, 1.563, 1.059], [1.516, 10.314, 11.831], [9.314, 3.929, 13.675], [6.457, 0.085, 3.801], [6.311, 4.737, 1.49], [6.765, 12.141, 6.563], [9.734, 2.392, 1.522], [1.219, 13.596, 13.817], [2.425, 6.709, 5.46], [13.943, 0.01, 4.897], [13.648, 10.039, 0.354], [14.231, 0.221, 8.059], [0.186, 9.416, 4.625]]}}, "run_times": ["melt and quench on a learned NEP in LAMMPS, and an anneal on PET-MAD-S 1.6, 6 runs (100 atoms): 778 to 1,245 s each on 4 vCPUs (AMD EPYC, Intel Xeon).", "r²SCAN+rVV10 relaxation in VASP, 6 runs (100 atoms): 669 to 1,656 s each on 16 vCPUs (AMD EPYC, Intel Xeon).", "r²SCAN response to a field in VASP, with no result, 2 runs: 72 to 80 s each on 16 vCPUs (Intel Xeon).", "r²SCAN+rVV10 elastic constants in VASP, 6 runs (100 atoms): 690 to 1,148 s each on 16 vCPUs (AMD EPYC, Intel Xeon).", "HSE06 levels in VASP, 4 runs (100 atoms): 144 to 253 s each on 16 vCPUs (AMD EPYC, Intel Xeon).", "r²SCAN optical spectrum in VASP, 4 runs (100 atoms): 429 to 858 s each on 16 vCPUs (AMD EPYC, Intel Xeon).", "r²SCAN response to a field in VASP, 2 runs (100 atoms): 1,761 to 1,858 s each on 16 vCPUs (AMD EPYC).", "r²SCAN+rVV10 force constants in VASP, 2 runs (100 atoms): 474 to 525 s each on 16 vCPUs (AMD EPYC, Intel Xeon)."]}